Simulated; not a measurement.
{"material": "amorphous SiO₂/largely crystalline HfO₂ with an oxide layer of 75% Ta and 25% B", "family": "dipole layers between amorphous silica and largely crystalline hafnia", "design": {"dopant": "Ta", "codopant": "B", "share": 25}, "added_cations_1e14_per_cm2": {"B": 1.81, "Ta": 5.44}, "method": "Learned potentials made this structure. NEP89 quenched the two films, and PET-MAD relaxed them, and then, with every mass set to 25 u, melted the middle of the stack at 5000 K, held it at 3200 K for 4.5 ps, cooled it to 1400 K in 9 ps and then to 100 K, and relaxed it. r²SCAN at 500 eV (PAW, Γ point, dipole correction) then relaxed it for up to 12 steps, towards 0.12 eV/Å. Atoms tagged 0 stayed where the potentials put them, and those tagged 2 moved as one body. The undoped stacks' and crystalline oxides' values were calculated beforehand in the DFT code, with the same PAW files. A threshold shift is the vacuum step of a blank, which is the same stack with a layer of HfO₂, less this stack's.", "check_against_measurements": "This method missed its check: for six elements, differences between mean shifts were 0.32 V off, where 0.25 was allowed and predicting no change gives 0.44. That supports a large change's direction, and not its size. The other quantities are unchecked.", "limits": "There is no silicon channel, gate metal or fixed charge, and the layer was put at the interface by hand. The potentials have no explicit long-range electrostatics. PET-MAD's energies favour large dipoles more than r²SCAN's do, so it probably exaggerates differences between layers. The slab's free faces can set its gap. The melt's height is fixed by an assumed volume for each oxide, which the added thickness mostly repeats.", "note": "This is one small glass. Its step scatters from glass to glass by 0.6 to 1.2 V, depending on the layer, so only the mean of many is a prediction. A state's shares are as the DFT code divides it among the atoms, and another division would give other shares.", "zero_of_the_shifts": "The blank only adds HfO₂ to HfO₂, which should shift nothing, yet its vacuum step lies 0.26 ± 0.05 V from that of the stack with no layer, for an unknown cause. So the zero of these shifts is unsure by about that much, and those from the blank were mostly more negative than the measured ones. This layer's mean shift is negative from the blank and positive from the stack with no layer, so the calculation doesn't show which way it moves a threshold.", "threshold_shift_of_all_cells_V": {"mean": -0.189, "standard_error": 0.071, "cells": 127, "mean_from_the_stack_with_no_layer": 0.075}, "r2SCAN": {"vacuum_step_hafnia_less_silica_eV": -0.966, "slab_gap_eV": 3.392, "highest_filled_state_shares": {"O": 0.96, "Si": 0.0, "Hf": 0.04, "Ta": 0.0, "B": 0.0}, "lowest_empty_state_shares": {"O": 0.34, "Si": 0.02, "Hf": 0.1, "Ta": 0.54, "B": 0.0}, "threshold_shift_V": -0.403, "largest_force_left_eV_per_angstrom": 0.112, "dopants": {"B": {"effective_coordination_number": 2.96, "oxygen_bond_angstrom": 1.371, "share_of_its_oxygens_on_Si": 0.17, "share_of_its_oxygens_on_Hf": 0.5}, "Ta": {"effective_coordination_number": 4.59, "oxygen_bond_angstrom": 1.909, "share_of_its_oxygens_on_Si": 0.16, "share_of_its_oxygens_on_Hf": 0.6}}, "Si_O_Si_bridges": 44, "oxygens_on_one_Si": 8, "O_O_bonds": 0}, "structure_from_the_learned_potentials": {"cell_angstrom": [10.5, 10.5, 30.0], "elements": "O O Si O O O O Si Si O O Si O O O Si O O Si Si Si O O Si O O O Si O O Si Si O O O O O Si Si O O O Si Si O O Si O O Si O O O O O O O O O Si O Si Si O O O O Si Si O O Si Hf O O O Hf Hf O O O Hf O Hf O Hf Hf O O Hf Hf O O O O Hf O O O O Hf Hf O Hf Hf O O O O O O O O O Hf Hf Hf Hf O O O O O Hf O O Hf O O O O Hf O O O Hf Hf O O O Hf O O O O Ta O O O Ta Ta O O Ta O O O B O O O O Ta B O O O O O Ta", "tags": "10001011101011000110110111110011001110110101000100010101111001010000100011221212111121222222212221121212211211221112122212211111111212221122122111111111111111111111111111", "positions_angstrom": [[9.946, 2.693, 10.881], [0.514, 7.755, 8.25], [7.578, 5.099, 6.288], [5.448, 2.96, 7.643], [9.805, 0.01, 11.412], [6.96, 9.418, 6.071], [9.393, 7.881, 12.039], [9.201, 3.588, 12.007], [2.623, 0.562, 9.686], [1.35, 4.02, 5.704], [8.822, 1.894, 15.654], [0.034, 3.964, 6.688], [1.22, 1.295, 9.877], [5.323, 9.64, 10.427], [3.249, 5.728, 5.934], [6.077, 6.374, 8.542], [7.47, 6.648, 5.715], [9.881, 6.246, 9.983], [10.17, 1.179, 10.308], [3.808, 7.034, 6.698], [4.448, 3.528, 11.558], [5.193, 2.129, 11.812], [5.039, 7.69, 5.87], [9.231, 3.285, 14.984], [1.182, 6.715, 11.907], [7.851, 9.147, 10.296], [7.237, 1.022, 10.821], [5.392, 6.062, 11.603], [6.71, 7.757, 7.975], [0.316, 5.029, 7.88], [6.727, 10.271, 9.919], [4.072, 9.502, 11.454], [4.504, 6.445, 8.072], [2.979, 3.756, 7.775], [9.602, 2.95, 13.44], [3.122, 0.278, 11.203], [9.57, 5.162, 12.245], [4.164, 3.02, 8.6], [10.108, 6.525, 11.556], [0.011, 4.099, 15.586], [4.05, 3.232, 5.452], [2.034, 6.182, 9.567], [5.555, 2.891, 6.036], [8.686, 9.31, 11.688], [9.461, 0.794, 8.882], [3.743, 1.508, 9.008], [9.966, 0.881, 7.353], [5.968, 7.143, 12.634], [0.534, 10.145, 7.04], [2.902, 4.169, 6.184], [2.411, 9.718, 8.78], [6.106, 6.25, 10.155], [6.595, 4.036, 5.524], [2.964, 3.424, 12.179], [0.008, 2.388, 7.076], [7.145, 1.689, 13.461], [7.744, 9.596, 13.001], [3.769, 6.029, 11.51], [3.092, 8.315, 10.961], [0.559, 6.25, 8.891], [9.084, 4.483, 6.123], [6.799, 2.073, 11.963], [1.488, 8.949, 7.694], [4.409, 3.829, 9.968], [8.576, 0.774, 6.543], [6.12, 1.372, 5.861], [6.996, 5.216, 7.824], [7.029, 0.372, 6.797], [2.507, 6.829, 10.979], [2.605, 8.134, 6.808], [6.599, 0.377, 8.422], [6.583, 7.89, 6.351], [4.22, 0.308, 20.476], [0.126, 2.045, 20.28], [6.532, 5.49, 24.54], [1.613, 0.242, 22.734], [4.039, 3.714, 20.431], [2.724, 8.989, 23.016], [6.121, 10.087, 15.191], [9.389, 3.741, 22.536], [1.186, 10.224, 14.504], [2.193, 8.796, 18.8], [6.501, 5.907, 17.062], [1.685, 1.75, 19.007], [4.089, 1.992, 24.505], [7.895, 0.354, 14.673], [0.137, 0.239, 24.122], [4.143, 0.243, 22.54], [9.338, 1.992, 24.496], [2.726, 1.992, 23.025], [7.974, 5.49, 23.012], [9.336, 5.495, 24.492], [6.533, 8.985, 24.541], [2.911, 1.902, 20.868], [1.28, 1.99, 24.548], [5.388, 0.237, 24.125], [4.14, 3.739, 22.541], [8.205, 9.234, 20.882], [1.13, 9.138, 17.033], [6.859, 3.738, 22.734], [7.085, 5.476, 19.126], [5.387, 7.237, 24.119], [9.15, 8.42, 18.404], [5.387, 3.738, 24.126], [7.975, 1.989, 23.018], [8.911, 6.156, 17.978], [0.199, 4.511, 19.353], [1.61, 3.74, 22.735], [6.224, 7.298, 19.306], [6.297, 8.844, 17.309], [9.387, 7.239, 22.529], [6.86, 0.239, 22.731], [3.3, 0.552, 18.652], [3.264, 6.974, 18.688], [5.062, 10.492, 17.074], [0.135, 3.74, 24.124], [4.928, 7.326, 17.512], [2.724, 5.492, 23.019], [1.279, 5.493, 24.542], [9.391, 0.244, 22.534], [2.752, 3.507, 18.824], [4.138, 7.238, 22.535], [6.532, 1.986, 24.545], [7.356, 8.957, 19.094], [5.349, 4.679, 19.365], [8.13, 5.32, 20.813], [9.59, 0.248, 20.438], [7.903, 3.483, 18.866], [9.212, 9.471, 15.349], [2.766, 5.252, 20.81], [3.058, 9.181, 20.651], [0.135, 7.24, 24.116], [8.169, 1.901, 20.887], [1.606, 7.24, 22.724], [4.09, 8.988, 24.491], [7.974, 8.989, 23.011], [9.355, 3.675, 20.442], [3.706, 0.764, 15.765], [6.858, 7.239, 22.723], [1.281, 8.987, 24.541], [1.893, 5.416, 18.962], [9.339, 8.991, 24.486], [4.088, 5.493, 24.496], [2.102, 5.462, 16.854], [0.598, 7.142, 18.794], [6.946, 1.826, 19.123], [7.643, 3.431, 11.646], [5.48, 2.123, 20.336], [4.555, 9.331, 12.989], [5.808, 8.362, 14.111], [8.112, 6.134, 16.013], [0.808, 10.254, 19.509], [6.089, 1.708, 17.471], [1.977, 1.157, 15.416], [5.475, 4.582, 12.256], [8.292, 0.45, 18.815], [5.822, 10.357, 19.318], [2.407, 3.591, 13.394], [4.783, 7.548, 15.383], [8.088, 4.49, 15.133], [9.977, 6.791, 15.704], [3.761, 8.986, 17.463], [0.408, 8.716, 15.44], [9.766, 7.227, 18.421], [1.6, 7.389, 14.689], [2.059, 2.487, 14.139], [1.22, 1.688, 17.026], [2.167, 4.81, 13.926], [7.402, 7.367, 14.887], [1.175, 5.622, 15.324]]}, "structure_after_r2SCAN": {"cell_angstrom": [10.5, 10.5, 30.0], "elements": "O O Si O O O O Si Si O O Si O O O Si O O Si Si Si O O Si O O O Si O O Si Si O O O O O Si Si O O O Si Si O O Si O O Si O O O O O O O O O Si O Si Si O O O O Si Si O O Si Hf O O O Hf Hf O O O Hf O Hf O Hf Hf O O Hf Hf O O O O Hf O O O O Hf Hf O Hf Hf O O O O O O O O O Hf Hf Hf Hf O O O O O Hf O O Hf O O O O Hf O O O Hf Hf O O O Hf O O O O Ta O O O Ta Ta O O Ta O O O B O O O O Ta B O O O O O Ta", "tags": "10001011101011000110110111110011001110110101000100010101111001010000100011221212111121222222212221121212211211221112122212211111111212221122122111111111111111111111111111", "positions_angstrom": [[9.916, 2.677, 10.827], [0.514, 7.755, 8.25], [7.578, 5.099, 6.288], [5.448, 2.96, 7.643], [9.758, -0.002, 11.417], [6.96, 9.418, 6.071], [9.456, 7.854, 11.992], [9.197, 3.529, 12.002], [2.651, 0.542, 9.709], [1.35, 4.02, 5.704], [9.033, 1.802, 15.626], [0.034, 3.964, 6.688], [1.233, 1.236, 9.947], [5.286, 9.49, 10.35], [3.249, 5.728, 5.934], [6.077, 6.374, 8.542], [7.47, 6.648, 5.715], [9.89, 6.209, 9.983], [10.169, 1.154, 10.31], [3.808, 7.034, 6.698], [4.488, 3.478, 11.561], [5.198, 2.096, 11.957], [5.039, 7.69, 5.87], [9.425, 3.199, 14.955], [1.18, 6.563, 11.962], [7.841, 9.092, 10.277], [7.137, 0.92, 10.851], [5.444, 6.029, 11.59], [6.71, 7.757, 7.975], [0.316, 5.029, 7.88], [6.685, 10.191, 9.898], [4.09, 9.442, 11.471], [4.504, 6.445, 8.072], [2.979, 3.756, 7.775], [9.73, 2.884, 13.39], [3.218, 0.272, 11.205], [9.494, 5.116, 12.224], [4.164, 3.02, 8.6], [10.106, 6.452, 11.56], [0.212, 3.995, 15.555], [4.05, 3.232, 5.452], [2.027, 6.208, 9.593], [5.555, 2.891, 6.036], [8.69, 9.247, 11.66], [9.461, 0.794, 8.882], [3.743, 1.508, 9.008], [9.966, 0.881, 7.353], [6.136, 7.063, 12.594], [0.534, 10.145, 7.04], [2.902, 4.169, 6.184], [2.411, 9.718, 8.78], [6.144, 6.204, 10.138], [6.595, 4.036, 5.524], [2.969, 3.413, 12.095], [0.008, 2.388, 7.076], [7.263, 1.541, 13.482], [7.765, 9.468, 13.0], [3.832, 6.094, 11.491], [2.952, 8.344, 11.093], [0.559, 6.25, 8.891], [9.084, 4.483, 6.123], [6.804, 1.967, 12.027], [1.488, 8.949, 7.694], [4.484, 3.784, 9.974], [8.576, 0.774, 6.543], [6.12, 1.372, 5.861], [6.996, 5.216, 7.824], [7.029, 0.372, 6.797], [2.494, 6.811, 11.031], [2.605, 8.134, 6.808], [6.599, 0.377, 8.422], [6.583, 7.89, 6.351], [4.493, 0.085, 20.499], [0.341, 1.875, 20.125], [6.821, 5.258, 24.553], [1.902, 0.01, 22.747], [4.313, 3.486, 20.441], [3.013, 8.757, 23.029], [6.365, 9.948, 15.233], [9.679, 3.509, 22.548], [1.581, 10.092, 14.495], [2.47, 8.62, 18.765], [6.761, 5.75, 17.026], [1.966, 1.53, 18.986], [4.379, 1.76, 24.517], [8.1, 0.252, 14.68], [0.427, 0.007, 24.134], [4.432, 0.011, 22.553], [9.628, 1.76, 24.508], [3.016, 1.76, 23.038], [8.263, 5.258, 23.025], [9.626, 5.263, 24.504], [6.822, 8.753, 24.553], [3.172, 1.675, 20.87], [1.57, 1.758, 24.561], [5.678, 0.005, 24.138], [4.43, 3.507, 22.554], [8.504, 9.007, 20.88], [1.344, 9.069, 17.031], [7.148, 3.506, 22.746], [7.343, 5.244, 19.093], [5.676, 7.005, 24.131], [9.4, 8.224, 18.35], [5.677, 3.506, 24.139], [8.265, 1.757, 23.031], [9.199, 5.955, 17.924], [0.483, 4.527, 19.619], [1.899, 3.508, 22.748], [6.506, 7.075, 19.28], [6.551, 8.687, 17.327], [9.677, 7.007, 22.542], [7.149, 0.007, 22.744], [3.594, 0.332, 18.652], [3.551, 6.804, 18.676], [5.307, 10.338, 17.105], [0.424, 3.508, 24.136], [5.202, 7.169, 17.465], [3.013, 5.26, 23.031], [1.569, 5.261, 24.555], [9.681, 0.012, 22.546], [2.972, 3.322, 18.865], [4.427, 7.006, 22.547], [6.822, 1.754, 24.557], [7.624, 8.74, 19.112], [5.631, 4.401, 19.327], [8.32, 5.093, 20.817], [9.861, 0.048, 20.442], [8.215, 3.267, 18.87], [9.526, 9.404, 15.138], [3.114, 5.066, 20.826], [3.335, 8.962, 20.629], [0.424, 7.008, 24.128], [8.443, 1.678, 20.914], [1.896, 7.008, 22.736], [4.379, 8.756, 24.504], [8.263, 8.757, 23.023], [9.622, 3.507, 20.471], [4.031, 0.716, 15.786], [7.147, 7.007, 22.736], [1.571, 8.755, 24.553], [2.191, 5.255, 19.013], [9.628, 8.759, 24.499], [4.377, 5.261, 24.509], [2.348, 5.224, 16.89], [0.886, 6.982, 18.696], [7.227, 1.626, 19.165], [7.632, 3.327, 11.704], [5.749, 1.899, 20.375], [4.697, 9.255, 12.965], [6.025, 8.299, 14.05], [8.352, 6.035, 15.968], [1.097, 10.061, 19.539], [6.369, 1.521, 17.511], [2.304, 1.058, 15.401], [5.479, 4.56, 12.255], [8.558, 0.24, 18.832], [6.105, 10.146, 19.364], [2.539, 3.518, 13.374], [5.059, 7.434, 15.34], [8.277, 4.388, 15.093], [10.23, 6.709, 15.669], [3.998, 8.805, 17.384], [0.708, 8.627, 15.41], [10.041, 7.04, 18.355], [1.935, 7.274, 14.794], [2.299, 2.397, 14.121], [1.514, 1.541, 17.007], [2.354, 4.728, 13.943], [7.628, 7.268, 14.858], [1.415, 5.512, 15.382]]}, "run_times": ["melt and quench of 2 cells with the learned potential PET-MAD, 64 runs (170 atoms): 2,229 to 7,857 s each on 4 vCPUs (AMD EPYC, Intel Xeon).", "r²SCAN relaxation, 128 runs (170 atoms): 117 to 1,176 s each on 16 vCPUs (AMD EPYC, Intel Xeon).", "HSE06 single point, 4 runs (170 atoms): 427 to 1,407 s each on 16 vCPUs (AMD EPYC, Intel Xeon)."]}